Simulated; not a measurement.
{"formula": "Cu2MgSiTe3S", "space_group": "Cm", "property": "point defect", "of": {"defect": "Mg vacancy"}, "method": {"name": "r²SCAN+rVV10 supercell at one k-point, searched from several starting structures in PBEsol, corrected for its size, and set against HSE06's band edges", "program": "VASP 6.6.1, with our DFT code for the band edges and the permittivity, and pydefect 0.10.1 for the correction"}, "notes": ["Charges from +2 to −2 were calculated, in a supercell of 48 atoms whose images lie 10.9 Å apart. There, at one mean-value k-point, away from Γ, VASP relaxed 25 defect structures with PBEsol, and then, with r²SCAN+rVV10, the best at each charge that the defect held. A relaxation stops, often at its first step in the second functional, once it is predicted to gain under 4 meV more in the first or 8 meV in the second, and that gain is counted. One that runs out of steps may have up to 50 meV left. The size correction (after Kumagai and Oba) uses a static permittivity of 9.8 to 10.7 by axis.", "At a charge of 0 or above, the vacancy's holes can bond the anions around it in many ways. So further starting structures brought those anions together, or moved one towards the empty site. The most promising new structures, if any, were also relaxed in r²SCAN+rVV10, and count where it finds them clearly lower. A still lower one isn't ruled out.", "The remaining notes are on the crystal's structure and ground state.", "r²SCAN+rVV10 puts Cu's and Ag's filled d levels too high, so such a compound's gap is typically 0.6 to 1.1 eV too narrow, and can close."], "caution": "Some of these results are doubtful; see the notes after them.", "structure": {"cell": {"a": 8.384, "b": 8.391, "c": 6.968, "beta": 125.8}, "sites": [["Cu", "4b", 0, 0.225, 0], ["Mg", "2a", 0.4545, 0, 0.4455], ["Si", "2a", 0.0048, 0, 0.4664], ["Te", "2a", 0.6314, 0, 0.2041], ["Te", "4b", 0.1253, 0.2365, 0.7413], ["S", "2a", 0.0916, 0, 0.2256]], "relaxed_in": "r²SCAN+rVV10", "starting_structure": "a calculated one from the Open Quantum Materials Database"}, "values": {"host_band_gap_eV": 1.72, "stable_charges": [0, -1, -2], "further_charges_may_be_stable": true, "transition_levels": [{"charges": "0/-1", "above_valence_band_eV": null, "below_conduction_band_eV": null}, {"charges": "-1/-2", "above_valence_band_eV": 0.32, "below_conduction_band_eV": 1.4}], "formation_energy_with_fermi_level_at_valence_band_top_eV": {"0": null, "-1": 1.5, "-2": 1.82}, "formation_energy_with_fermi_level_in_mid_gap_eV": 0.1, "growth_for_these_energies": {"favours_the_defect": "most", "chemical_potentials_from_elements_at_0_K_eV": {"Mg": -2.12}, "in_equilibrium_with": ["the phases into which the crystal would decompose, in its place", "solid Cu₄Si from our own calculations", "solid MgS from the Materials Project", "solid Si₂Te₃ from our own calculations", "solid Cu₃SiTe₄ from Alexandria", "solid Mg₂SiS₄ from the Materials Project"]}, "opposite_growth": {"chemical_potentials_from_elements_at_0_K_eV": {"Mg": -1.91}, "in_equilibrium_with": ["the phases into which the crystal would decompose, in its place", "solid Cu₄Si from our own calculations", "solid Si₂Te₃ from our own calculations", "solid Cu₃SiTe₄ from Alexandria", "solid MgTe from the Materials Project"], "adds_to_formation_energy_eV": 0.21}, "unpaired_electrons": {"-1": 1, "-2": 0}}, "ground_state": {"method": "r²SCAN+rVV10", "program": "our DFT code", "energy_above_hull_meV_per_atom": 87, "magnetic_order": "none"}, "notes_on_the_results": {"notes": ["Aligned by the mean electrostatic potential, HSE06's valence-band top lies 0.47 eV below r²SCAN+rVV10's, and its conduction-band bottom 0.07 eV above r²SCAN+rVV10's, whose gap is 1.18 eV with the supercell's settings. These values leave out spin–orbit coupling, which narrows the ground state's gap by 0.08 eV. Unless it is said below, a deep level stays put while those edges move, so its depth changes by that edge's shift.", "The level (0/−1) isn't given: a further hole may well be held like the one before it, but this method can't show how deeply. It isn't known whether the defect can turn positive. At a charge of −1 the hole has a wide orbital made of the band's own states, so that hole's energy is counted from the valence-band top, and moves with it from r²SCAN to HSE06.", "At a charge of −2, its nearest S (at first 2.48 Å away) moves about 0.05 Å inwards, and its 3 nearest Te (at first 2.78 to 2.82 Å away) move about 0.2 Å inwards. At a charge of −1, with one unpaired electron and 48% of the atoms' spin on three Te and four Cu, its nearest S (at first 2.48 Å away) moves about 0.1 Å inwards, and its 3 nearest Te (at first 2.78 to 2.82 Å away) move about 0.25 Å inwards.", "These energies put the crystal 87 meV per atom above its competing phases of other formulas, so it is taken as level with them, which narrows the chemical potentials' range or fixes them.", "The following capture's numbers are only for information, and aren't settled, since a carrier has a wide orbital, which so small a cell confines. At a charge of −1 the defect can capture an electron from the conduction-band bottom, which frees 1.40 eV. The atoms then move, by 1.7 amu^½ Å in mass-weighted distance, and give 0.07 eV to phonons, so the emission peaks at 1.33 eV. Of that relaxation, 0.03 eV is the correction for the cell's size, mostly for the ions' polarisation beyond it. The motion and its forces are only those within the cell. They relax too little within the cell for the phonons' energy to be told from noise, but by a classical estimate the band is 0.14 eV wide at half its height at 300 K. As it came, that energy is 26 meV, for a Huang–Rhys factor of 2.6, which is only for information. The two states' parabolas cross 6.7 eV up, which is the classical barrier to capture without light. Any error in HSE06's gap passes into these energies.", "These further numbers aren't settled. By r²SCAN+rVV10's own states, at 0, −1 and −2, (0/−1) lies 0.00 eV inside the valence band. A carrier in a wide orbital is counted from its band edge there, and moves with it from r²SCAN to HSE06. The energy of so spread a hole depends on the cell. At its one k-point, the perfect crystal's highest filled level lies 0.24 eV below the valence-band top.", "These numbers aren't settled, and are only for information. With the Fermi level at the valence-band top, the formation energy came out at 1.44 eV or less at a charge of 0. A bound isn't a run's energy, but that of the next charge with a weakly bound carrier added.", "With the Fermi level less than 0.81 eV below the conduction-band bottom its energy is below zero, so it would form until it had pushed the Fermi level back. No growth is in equilibrium with so unstable a crystal. Its own atoms' chemical potentials are on average 0.09 eV higher than those that are used, and one element's may be many times that, which would shift the formation energies, but not the levels."], "on_the_method": {"known_error": "This sort of defect wasn't checked systematically, but donors' levels deeper than 0.1 eV were 0.4 eV from measured ones on average, and anion vacancies' 0.6 eV; formation energies were 0.5 eV off for Schottky and Frenkel pairs, nearly all in halides, and a like calculation of neutral oxygen vacancies was 0.8 eV off."}}, "run_times": {"this_property": ["Our DFT code, r²SCAN single point, 2 runs (8 atoms): 10 s (60 k-points) and 24 s (200 k-points) on 4 vCPUs (AMD EPYC).", "Our DFT code, r²SCAN single point with band energies, 2 runs (8 atoms, 60 k-points): 10 s (bands at 21 k-points) and 30 s (bands at 106 k-points) on 4 vCPUs (AMD EPYC).", "Our DFT code, HSE06 single point with band energies (8 atoms, 75 k-points, bands at 5 k-points): 2.0 min on 16 vCPUs (AMD EPYC).", "Our DFT code, r²SCAN single point with band energies (8 atoms, 100 k-points, bands at 4 k-points): 13 s on 4 vCPUs (AMD EPYC).", "Our DFT code, r²SCAN DFPT Γ-point phonons, permittivity and Born charges with their ground state (8 atoms, 120 k-points, further k-points of its own for the field's response): 71 s on 16 vCPUs (AMD EPYC).", "pydefect, finite-size charge corrections, 19 runs: 2 to 3 s each on 4 vCPUs (AMD EPYC), summing to 39 s.", "Its runs, timed or not, include those on the perfect crystal, and any on an element, but not those behind its hull of competing phases."]}}